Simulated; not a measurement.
{"formula": "BiTiTeO6", "space_group": "P-31c", "property": "relaxed structure and formation energy", "method": {"name": "r²SCAN", "program": "dft", "known_error": "On oxides and halides in our tests, it missed measured formation enthalpies by 0.07 eV per atom and volumes by 1% on average. Its competing phases and elements may have used any of our builds. Put on one zero, their energies agreed within 0.13 meV per atom in nine of ten, but about one magnetic run in fifty ended in another state."}, "notes": ["A learned potential took the relaxation's first steps, and DFT finished it. No distortion of lower symmetry was looked for, except any that an order of spins or orbitals brings, so the crystal may be unstable against one.", "The values with spin–orbit coupling rest on a further run, with no atom moved and the spins started along c. All the others leave it out. In our tests on four compounds of Pb, formation energies lay 0.12 eV per atom below measured enthalpies on average without the coupling, and 0.03 below with it.", "The hull is built from a list of measured and predicted phases of these elements, in the same method. Most of those were relaxed by a learned potential and then loosely by DFT, which in a few left the potential's cell as it was.", "In our tests the cohesive energies of 22 transition metals missed by 0.4 eV per atom on average, and a compound carries its elements' errors in proportion.", "Without spin–orbit coupling, which lowers free atoms of Tl, Pb, Bi and Po, the cohesive energy is too high.", "Our list of phases has no other structure of this formula, so none was compared.", "r²SCAN can choose the wrong magnetic order, or give one to a crystal that really has none."], "caution": "Some of these results are doubtful; see the notes after them.", "values": {"formation_energy_eV_per_atom": -1.8, "energy_above_hull_meV_per_atom": 128, "cohesive_energy_eV_per_atom": 4.72, "band_gap_eV": 0.09, "gap_is_direct": false, "least_direct_gap_eV": 0.39, "density_g_per_cm3": 6.63, "volume_Å3_per_atom": 13.36, "magnetic_order": "antiferromagnetic", "kind_of_order_is_decided_in_this_method": true, "net_moment_μB_per_formula_unit": 0.0, "formation_energy_with_spin_orbit_eV_per_atom": -1.734, "band_gap_with_spin_orbit_eV": 0.0, "dimensions_of_bonding": 3, "is_polar": false, "nearest_neighbours_Å": {"Ti–O": 1.98, "Te–O": 2.02, "Bi–O": 2.39}, "neighbours": {"Bi": "6 O at 2.39 Å [BiO₆ octahedron]", "Ti": "6 O at 1.98 Å [TiO₆ octahedron, angles 81 to 93°]", "Te": "6 O at 2.02 Å [TeO₆ octahedron, angles 79 to 94°]", "O": "1 Ti at 1.98 Å, 1 Te at 2.02 Å (Ti–O–Te 100°) and 1 Bi at 2.39 Å"}, "shortest_distances_of_other_pairs_Å": {"Bi–Ti": 3.93}, "lowest_mixture_of_other_formulas": [{"formula": "BiTeO4", "space_group": "Cc", "share_of_atoms": 0.667, "formation_energy_eV_per_atom": -1.229, "structure_is_from": "the Materials Project"}, {"formula": "TiO2", "space_group": "I4_1/amd", "share_of_atoms": 0.333, "formation_energy_eV_per_atom": -3.326, "structure_is_from": "the Materials Project"}], "energy_above_that_mixture_meV_per_atom": 128}, "structure": {"cell": {"a": 5.302, "c": 9.88}, "sites": [["Bi", "2b", 0, 0, 0], ["Ti", "2c", "1/3", "2/3", 0.25], ["Te", "2d", "2/3", "1/3", 0.25], ["O", "12i", 0.0054, 0.3705, 0.1405]], "relaxed_in": "r²SCAN", "before_relaxation": {"source": "a calculated one from the Alexandria database", "space_group": "P-31c", "cell": {"a": 5.352, "c": 9.985}, "sites": [["Bi", "2b", 0, 0, 0], ["Ti", "2c", "1/3", "2/3", 0.25], ["Te", "2d", "2/3", "1/3", 0.25], ["O", "12i", 0.0076, 0.3711, 0.1402]]}}, "notes_on_the_results": {"notes": ["Through its 6 O, Bi shares corners with 6 Ti and 6 Te. Through its 6 O, Ti shares edges with 3 Te, and corners with 6 Bi. Through its 6 O, Te shares edges with 3 Ti, and corners with 6 Bi.", "The formation energy is relative to rhombohedral Bi, ω-Ti (lower in r²SCAN than its usual form), trigonal Te and O₂ molecules.", "The TiO₂ in the mixture lies 14 meV per atom below its usual form, which is in space group P4_2/mnm (COD 9001681).", "The band gap is indirect, from a point near k = (0.2, 0.17, 0.33) to A. The least direct gap lies at a point near k = (0.66, −0.31, 0.4). Here k is in the reciprocal axes of the conventional cell.", "With spin–orbit coupling any gap is at most 0.03 eV.", "In r²SCAN, a gap as narrow as this crystal's is often half the real one, or less."]}, "run_times": {"relaxation_and_ground_state": ["The learned potential PET-MAD, first guess at the structure, which DFT may not use (18 atoms): 16 s on 4 vCPUs (AMD EPYC).", "r²SCAN single point, 7 runs (18 atoms): from 7 s (75 k-points, light settings) to 17 s (75 k-points, spin-polarised, light settings) on 4 vCPUs (AMD EPYC), summing to 90 s.", "r²SCAN single point, 8 runs (spin-polarised): from 8 s (18 atoms, 75 k-points, light settings) to 16 s (36 atoms, 54 k-points, light settings) on 16 vCPUs (AMD EPYC), summing to 98 s.", "r²SCAN relaxation, 3 runs (18 atoms, spin-polarised): from 13 s (196 k-points, 6 steps) to 44 s (180 k-points, 9 steps) on 16 vCPUs (AMD EPYC), summing to 79 s.", "r²SCAN single point with band energies, 2 runs (18 atoms, 196 k-points, spin-polarised): 23 s (bands at 73 k-points) and 23 s (bands at 52 k-points) on 16 vCPUs (AMD EPYC).", "r²SCAN single point with band energies (18 atoms, 75 k-points, bands at 12 k-points, spin-polarised): 26 s on 4 vCPUs (AMD EPYC).", "r²SCAN+SOC single point with band energies (18 atoms, 75 k-points, bands at 12 k-points): 24 s on 16 vCPUs (AMD EPYC).", "Together these used 75 vCPU-minutes."]}}